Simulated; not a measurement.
{"molecule": "HfCp2(NH2)", "what": "The cross section and rate for the ionisation of amidobis(cyclopentadienyl)hafnium by electrons, with its polarisability, in the gas", "formula": "C10H12HfN", "ligands": {"Cp": "cyclopentadienyl", "NH2": "amido"}, "about": "Each species is calculated as one molecule in vacuum, in its lowest form found. Molecules are chosen to fill series, and some have never been made.", "series": ["The ions of Hf(NH2)X2, in the gas", "The ions of HfCp2X, in the gas", "The ions of HfCpₙ(NH2), in the gas", "The ions of HfCp₃₋ₙ(NH2)ₙ, in the gas", "The ions of HfCp2(NH2)ₙ, in the gas"], "method": {"structure": "The lowest form found of the neutral, a doublet, from starts that the learned potential OrbMol-v2 proposed. It was relaxed in ωB97X-D3(BJ), in PySCF.", "cross_section": "The binary-encounter-Bethe (BEB) model of Kim and Rudd (Phys. Rev. A 50, 3954), a formula with no fitted constant, on the binding and kinetic energies of Hartree–Fock orbitals from PySCF 2.15.1. Those are in def2-TZVP. The level with the largest share (99%) of the orbital that ωB97X-D3(BJ)'s ion lacks is moved to ωB97M-V's vertical ionisation energy, as is any that lies above that, and the others keep Hartree–Fock's energies, which are often too deep. The rates depend strongly on those levels, so they're rougher than the peak. It's the total over all the ions that a collision gives, but leaves out excitation followed by autoionisation. Orbitals of like energies are listed together. Atoms beyond Ne have that basis uncontracted, and SBKJC core potentials, after Huo and Kim (Chem. Phys. Lett. 319, 576). Ionisation from those cores is left out.", "on_G₀W₀'s_levels": "The same sum, on ωB97X-D3(BJ)'s orbitals in that basis, with their binding energies from PySCF's G₀W₀ (density-fitted, by analytic continuation), and with no level moved. Each estimates a band of the photoelectron spectrum, without spin–orbit coupling, though beyond about 20 eV a real band often breaks up into satellites. Levels that DFT puts deeper than 40 eV only keep DFT's energies, and are marked so. A level's make-up is Löwdin's, in the free atoms' orbitals. Each spin has levels of its own, which only roughly stand for the ion's multiplets.", "dipole_and_polarisability": "ωB97M-V without its VV10 term, in PySCF, with all electrons in x2c-TZVPPall and diffuse functions. The polarisability is the electronic part alone, from the dipole in small static fields."}, "checks_against_measurements": ["On 1 measured peak cross section of a transition metal's compound, BEB on Hartree–Fock's levels is off by 0.30 Å² (2.0%), but that is too few to judge. BEB on G₀W₀'s levels is off by 9.7%.", "The rates, and the cross sections away from the peak, aren't checked.", "On 23 measured first photoelectron bands of transition metals' compounds (mostly closed shells), G₀W₀ is off by a mean of 0.25 eV (2.6%) and at most 0.7 eV, which passes the limit of 5% that was set beforehand. Their deeper levels aren't checked.", "On 16 measured polarisabilities (of hydrides, halides, three metallocenes and OsO4), ωB97M-V is off by a mean of 0.31 Å³ (3.6%), which passes the limit of 6% that was set beforehand, as do its trends. It had no case like this one, so this counts as unchecked."], "vertical_ionisation_energy_eV": {"ωB97M-V": 5.29, "PBE0-D3(BJ)": 5.34, "r²SCAN-D4": 5.43, "B2GP-PLYP-D3(BJ)": 5.27}, "Hartree–Fock_orbitals_[binding_eV,kinetic_eV,electrons]": [[6.0, 27.5, 1, "moved to the ionisation energy"], [8.9, 30.2, 3], [9.1, 28.8, 1], [9.3, 29.0, 3], [9.5, 28.8, 1], [9.6, 35.6, 1], [9.9, 37.8, 1], [13.2, 41.8, 2], [13.9, 28.0, 2], [14.3, 36.6, 8], [15.1, 33.9, 8], [15.4, 25.0, 2], [16.3, 34.5, 2], [19.3, 25.9, 4], [20.2, 35.5, 8], [26.2, 41.2, 8], [28.7, 49.9, 2], [31.8, 38.7, 4], [42.2, 43.9, 1], [43.5, 42.3, 5], [79.7, 33.0, 2], [305.7, 435.9, 20], [421.5, 601.9, 2]], "BEB_cross_section_Å²": {"8 eV": 0.875, "10 eV": 2.01, "12 eV": 4.06, "15 eV": 6.93, "20 eV": 12.8, "30 eV": 21.3, "50 eV": 28.1, "70 eV": 29.4, "100 eV": 28.4, "200 eV": 22.3, "500 eV": 13.0, "1000 eV": 7.87}, "its_peak": {"eV": 71, "Å²": 29.4}, "BEB_rate_coefficient_for_Maxwellian_electrons_m³_per_s": {"kT = 2 eV": {"value": 2.9e-15, "with_the_methods'_highest_and_lowest_ionisation_energies": [2.7e-15, 2.9e-15]}, "kT = 3 eV": {"value": 1.3e-14, "with_the_methods'_highest_and_lowest_ionisation_energies": [1.2e-14, 1.3e-14]}, "kT = 5 eV": {"value": 5.6e-14, "with_the_methods'_highest_and_lowest_ionisation_energies": [5.5e-14, 5.7e-14]}, "kT = 10 eV": {"value": 2.3e-13, "with_the_methods'_highest_and_lowest_ionisation_energies": [2.3e-13, 2.3e-13]}}, "on_G₀W₀'s_levels": {"G₀W₀_levels_[binding_eV,kinetic_eV,electrons,make-up]": [[5.2, 27.9, 1, "72% Hf 5d"], [8.7, 32.6, 3, "79% C 2p"], [8.8, 36.0, 2, "62% N 2p, 26% C 2p"], [9.0, 31.0, 3, "80% C 2p"], [9.2, 30.7, 2, "84% C 2p"], [11.8, 43.2, 2, "64% N 2p"], [12.6, 30.2, 2, "88% C 2p"], [13.0, 37.1, 8, "78% C 2p"], [13.7, 34.6, 8, "70% C 2p, 26% H 1s"], [13.8, 25.4, 2, "82% C 2p"], [15.2, 35.4, 2, "61% N 2p, 32% H 1s"], [17.4, 26.4, 4, "56% C 2p, 30% H 1s"], [17.9, 36.3, 8, "48% C 2p, 25% C 2s"], [22.4, 41.9, 8, "54% C 2s, 29% C 2p"], [24.8, 50.6, 2, "60% N 2s, 30% H 1s"], [26.8, 39.2, 4, "62% C 2s, 23% C 2p"], [38.0, 43.6, 1, "98% Hf 5p"], [38.9, 42.5, 5, "95% Hf 5p"], [71.6, 33.5, 2, "96% Hf 5s", "DFT's"], [279.7, 435.4, 20, "99% C 1s", "DFT's"], [390.6, 601.4, 2, "100% N 1s", "DFT's"]], "BEB_cross_section_Å²": {"8 eV": 0.963, "10 eV": 2.45, "12 eV": 4.61, "15 eV": 8.57, "20 eV": 15.5, "30 eV": 25.2, "50 eV": 32.4, "70 eV": 33.6, "100 eV": 32.2, "200 eV": 25.0, "500 eV": 14.5, "1000 eV": 8.75}, "its_peak": {"eV": 68, "Å²": 33.6}, "BEB_rate_coefficient_for_Maxwellian_electrons_m³_per_s": {"kT = 2 eV": 3.4e-15, "kT = 3 eV": 1.5e-14, "kT = 5 eV": 6.7e-14, "kT = 10 eV": 2.8e-13}, "agreement": "Its first level, at 5.15 eV, is 3% below ωB97M-V's vertical ionisation energy. Its peak is 14% above that on Hartree–Fock's levels, and its rate at kT = 3 eV is 19% above theirs."}, "in_ωB97M-V": {"dipole_moment_D": 0.14, "mean_polarisability_Å³": 22.4}, "atoms_in_ωB97X-D3(BJ)_Å": "Hf 0.000 0.000 0.000; C 1.510 1.722 -0.929; C 2.263 1.072 0.088; C 1.650 1.333 1.333; C 0.507 2.150 1.108; C 0.440 2.410 -0.290; H 1.750 1.743 -1.992; H 3.141 0.446 -0.076; H 1.972 0.945 2.299; H -0.152 2.556 1.874; H -0.302 3.034 -0.787; C -2.469 0.053 0.083; C -2.125 -1.326 0.032; C -1.512 -1.588 -1.212; C -1.466 -0.375 -1.954; C -2.083 0.633 -1.159; H -2.993 0.555 0.896; H -2.277 -2.047 0.836; H -1.107 -2.546 -1.539; H -1.090 -0.257 -2.970; H -2.240 1.669 -1.454; N 0.904 -1.677 0.800; H 1.805 -1.706 1.257; H 0.523 -2.613 0.804", "run_times": ["ωB97X-D3(BJ) relaxations of a neutral species, with its vibrations, and its single points in four functionals and with spin–orbit coupling, and its ions at that structure, its Hartree–Fock orbitals and its dipole in small fields, in PySCF (24 atoms): 2,929 s on 16 vCPUs (AMD EPYC).", "ωB97X-D3(BJ) single points of a neutral and its cation, with the neutral's Hartree–Fock orbitals and G0W0 levels, in PySCF (24 atoms): 442 s on 16 vCPUs (AMD EPYC)."]}